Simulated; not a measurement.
{"formula": "Mg2P2O7", "space_group": "C2/m", "property": "point defect", "of": {"defect": "interstitial O"}, "method": {"name": "HSE06 supercell at one k-point, with the atoms held where r²SCAN left them after a search in PBEsol, and corrected for its size", "program": "VASP 6.6.1, with our DFT code for the band gap and the permittivities, and pydefect 0.10.1 for the correction", "known_error": "This sort of defect wasn't checked systematically, but donors' levels deeper than 0.1 eV were 0.3 eV from measured ones on average, and anion vacancies' 0.5 eV."}, "notes": ["Charges from +2 to −2 were calculated, in a supercell of 88 atoms whose images lie 9.8 Å apart. There, at one mean-value k-point, away from Γ, VASP relaxed 16 defect structures with PBEsol, and then, with r²SCAN, the best at each charge that the defect held. A relaxation stops, often at its first step in the second functional, once it is predicted to gain under 4 meV more in the first or 8 meV in the second, and that gain is counted. One that runs out of steps may have up to 50 meV left. The size correction (after Kumagai and Oba) uses a static permittivity of 6.1 to 11.6 by axis.", "Each charge's spin was chosen at a k-point that splits degenerate levels, and in PBEsol unless another came close there, so a higher one may be the true one. Only its likeliest places were calculated, so a lower one may have been missed. Only the nearest neighbours are listed, so longer bonds may be left out.", "The remaining notes are on the crystal's structure and ground state.", "The gap in r²SCAN is typically 20 to 30% too narrow, by our tests."], "caution": "Some of these results are doubtful; see the notes after them.", "values": {"host_band_gap_eV": 7.5, "stable_charges": [2, 1, 0, -2], "transition_levels": [{"charges": "+2/+1", "above_valence_band_eV": 0.41, "below_conduction_band_eV": 7.08}, {"charges": "+1/0", "above_valence_band_eV": 0.92, "below_conduction_band_eV": 6.58}, {"charges": "0/-2", "above_valence_band_eV": 2.96, "below_conduction_band_eV": 4.54}]}, "structure": {"cell": {"a": 6.462, "b": 8.288, "c": 4.507, "beta": 103.66}, "sites": [["Mg", "4g", 0, 0.3121, 0], ["P", "4i", 0.2198, 0, 0.4065], ["O", "2c", 0, 0, 0.5], ["O", "4i", 0.3811, 0, 0.7131], ["O", "8j", 0.2264, 0.1524, 0.2203]], "relaxed_in": "r²SCAN", "starting_structure": "a calculated one from the Materials Project"}, "ground_state": {"method": "r²SCAN", "program": "our DFT code", "energy_above_hull_meV_per_atom": 0, "magnetic_order": "none"}, "notes_on_the_results": {"notes": ["VASP then ran HSE06 on five of the defect's structures and on the perfect cell, with the atoms held. Those are the states that were stable in r²SCAN or might become so, and the hybrid hasn't tested any other charge. The valence-band top is the perfect cell's highest level, moved by r²SCAN's step from its k-point to the true top, and the gap of 7.5 eV is HSE06's by our DFT code.", "As the Fermi level rises through the gap, the defect's charge goes from +2 to +1, then 0, then −2. (+2/+1) lies 0.41 eV above the valence-band top and 7.08 eV below the conduction-band bottom. (+1/0) lies 0.92 eV above the valence-band top and 6.58 eV below the conduction-band bottom. (0/−2) lies 2.96 eV above the valence-band top and 4.54 eV below the conduction-band bottom. It takes more than one electron at once (negative U), and there the charge −1 lies 0.16 eV higher.", "Counting from the valence-band top, the study from r²SCAN's energies, in the same gap, has (+2/+1) at 0.31 eV; (+1/0) at 1.01 eV; (0/−1) at 2.86 eV; (−1/−2) at 2.98 eV.", "At a charge of −2, it has 1 P at 1.52 Å and 1 Mg at 2.00 Å, and one O atom has moved 1.3 Å away from it. At a charge of 0, it has 1 O at 1.47 Å and 1 P at 1.61 Å, and one O atom has moved 0.7 Å away from it. At a charge of +1, with one unpaired electron and 65% of the atoms' spin on one O, it has 1 O at 1.38 Å. At a charge of +2, it has 2 O at 1.44 to 1.51 Å.", "At a charge of +2, HSE06 leaves a force of 1.5 eV/Å, net of any in the perfect cell, on an atom, so that state might gain up to some tenths of an eV by relaxing.", "In the study in r²SCAN, the last hole at a charge of +2 and +1 is bound hardly more deeply, if at all, than one that traps itself in the perfect crystal, which gains 0.99 eV with its self-interaction avoided. So it may belong or pass to the host, and those charges may not be stable. HSE06 often makes so wide a gap too narrow, by a few tenths of an eV or, in the widest, by over 2 eV, so levels may lie further from one edge or both than is given, and one just inside the true gap may be missed.", "Another form of this crystal is 4 meV per atom lower, so this one may be unstable to a distortion that this supercell can't hold."]}, "run_times": {"this_property": ["Our DFT code, r²SCAN single point (11 atoms, 80 k-points): 5 s on 4 vCPUs (AMD EPYC).", "Our DFT code, HSE06 single point with band energies (11 atoms, 48 k-points, bands at 2 k-points): 16 s on 16 vCPUs (AMD EPYC).", "Our DFT code, r²SCAN single point with band energies (11 atoms, 192 k-points, bands at 4 k-points): 6 s on 4 vCPUs (AMD EPYC).", "Our DFT code, r²SCAN DFPT Γ-point phonons, permittivity and Born charges with their ground state (11 atoms, 80 k-points, further k-points of its own for the field's response): 13 s on 16 vCPUs (AMD EPYC).", "pydefect, finite-size charge corrections, 19 runs: 2 to 3 s each on 4 vCPUs, summing to 49 s.", "Its runs, timed or not, include those on the perfect crystal, and the semilocal search for the defect's structures."]}}